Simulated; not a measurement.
{"formula": "Cs2RbMgF5", "space_group": "Immm", "property": "electric field gradients and quadrupole couplings", "method": {"name": "r²SCAN", "program": "dft", "known_error": "In our tests on 74 crystals, 83 quadrupole couplings of various elements lay typically 10% from the measured ones, and within 25% four times in five, though small ones can be far off."}, "notes": ["The gradients are for atoms at rest. Vzz is the tensor's principal value of largest size. A coupling is the size of eQVzz/h, for the isotope's tabulated quadrupole moment Q (Stone, IAEA, INDC(NDS)-0833, 2021). A site's number counts its element's sites in the structure's order.", "The remaining notes are on the crystal's structure and ground state.", "The gap of a halide in r²SCAN is typically 25 to 35% too narrow, by our tests."], "values": {"sites": {"Cs": {"Vzz_1e21_V_per_m2": -14.7, "asymmetry": 0.0, "isotope": "133Cs", "quadrupole_coupling_size_MHz": 1.22, "highest_NQR_line_MHz": 0.26}, "Rb": {"Vzz_1e21_V_per_m2": 6.79, "asymmetry": 0.05, "isotope": "87Rb", "quadrupole_coupling_size_MHz": 21.9, "highest_NQR_line_MHz": 11.0}, "Mg": {"Vzz_1e21_V_per_m2": 0.48, "asymmetry": 0.32, "Vzz_axis": "along a (towards a neighbouring F)", "isotope": "25Mg", "quadrupole_coupling_size_MHz": 2.3, "highest_NQR_line_MHz": 0.676}, "F1": {"Vzz_1e21_V_per_m2": 4.57, "asymmetry": 0.02}, "F2": {"Vzz_1e21_V_per_m2": 2.08, "asymmetry": 0.03}}}, "structure": {"cell": {"a": 4.072, "b": 6.352, "c": 13.598}, "sites": [["Cs", "4i", 0, 0, 0.2832], ["Rb", "2b", 0, 0.5, 0.5], ["Mg", "2d", 0.5, 0, 0.5], ["F", "2c", 0.5, 0.5, 0], ["F", "8l", 0, 0.2751, 0.1048]], "relaxed_in": "r²SCAN", "starting_structure": "a calculated one from the Alexandria database"}, "ground_state": {"method": "r²SCAN", "program": "dft", "energy_above_hull_meV_per_atom": 35, "magnetic_order": "none"}, "run_times": {"this_property": ["r²SCAN single point with electric field gradients (9 atoms, 240 k-points): 16 s on 4 vCPUs (Intel Xeon)."]}}